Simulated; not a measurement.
{"film": "amorphous In–Ga–Zn oxide (In:Ga:Zn = 3:1:1)", "defect": "one added H", "method": "Plane-wave PAW DFT in VASP 6.6.1, with the potentials In_d, Ga_d_GW, Zn, O and H, at 450 eV, in a periodic amorphous cell of about 72 metal atoms, made self-consistent at the one k-point (¼, ¼, ¼). Each run begins with a rough one in PBEsol, which in a charged cell gives a BRMIX warning, as it starts from neutral atoms. Every run is a single point at a structure that r²SCAN relaxed in our DFT code, in a cell that a learned potential had quenched. A defect's structure is a minimum from a search about one site. It needn't be the lowest there, nor its charge the stable one. The cell has one defect for about 100 O, and a uniform background cancels any charge. Its O are matched to the perfect film's by the least movement, which also names any vacant site, and a distance from the defect is from the nearest of that site and its H. r²SCAN and LAK are meta-GGAs, and HSE06 is a screened hybrid. A shift is a core electron's binding energy, as XPS sees it, less its element's mean in the perfect cell. An initial-state shift has no hole, and is that of the depth of r²SCAN's 1s level, for the metals too. A shift with the hole comes from the cost in total energy of taking an electron from one atom's O 1s, In 3d, Ga 2p or Zn 2p shell and out of the cell, while the valence electrons relax, without spin, and the atoms and the other core electrons are held. That cost less the 1s level's depth is set against its mean over eight O, or two atoms of that metal, drawn at random from the perfect cell, and the difference is added to the initial-state shift. A defect's cell is aligned with the perfect one on the levels of the half of the atoms that lie furthest from the defect. The atoms described are any hydroxyl's O, the nearest metal to any H on metal and, where electrons are trapped, the nearby metal or pair of metals whose spheres gain most s electrons in r²SCAN. Beside an H, those must also match the metals that hold the electrons in our DFT code. If that leaves no O or no metal, the most changed one is added, which is that within 4 Å whose 1s level the defect moves most, up or down. In, Ga and Zn count as bonded to O within 2.65, 2.35 and 2.5 Å, and to H within 2.45, 2.2 and 2.25, and H to O within 1.3.", "film's_making": "The film is modelled by 8 cubic, periodic and stoichiometric cells of 168 atoms, with no surface and no hydrogen of their own. A learned potential cooled each from a melt, at 10 K/ps from 1,900 to 700 K, at no pressure. r²SCAN relaxed the cells to zero pressure, though a cube keeps a shear stress of about 1 GPa, and aged them: it put a vacancy (neutral, and +2) or a proton at each O, or a hydride beside each metal atom, relaxed, undid that and relaxed again, and kept any form that was over 0.04 eV lower with no O–O or metal–metal bond. A wider search can still find lower ones. A sputtered or ALD film isn't made so, and its structure may differ.", "known_errors": "An initial-state shift can have the wrong sign beside a defect: in our first 450 or so defects, r²SCAN's hole added 0.4 to 1.0 eV at a hydroxyl, and took 0.3 to 1.0 eV from a metal with trapped electrons, 0.2 ± 0.1 from a hydride's metal and 0.1 ± 0.2 from an O beside a vacancy. Beside a charged defect that was alone, with no free carriers, the shifts would be roughly 0.2 eV higher for each positive charge and lower for each negative one, which can be 100% of them, and that isn't added. The few drawn atoms leave the zero of the shifts with a hole unsure by about 0.04 eV, or 8% of a shift of 0.5 eV. In five defects' cells, a cutoff of 600 eV or four k-points moved r²SCAN's shifts by at most 0.01 eV, or 2% of their mean size. Between gases, such shifts were within about 5% of those of PySCF with all electrons, though each metal had only two or three gases. No larger cell was tried, and no second code has repeated a film.", "lab_check": "Against hydroxyls' measured O 1s shifts in eight crystalline hydroxides and oxyhydroxides, r²SCAN's were 14% (0.16 eV) off on average, mostly too small, which passes our bar of 25%. LAK's and HSE06's were 12% off. In amorphous InGaZnO₄, ZnGa₂O₄ and ZnAl₂O₄, seven separations of O 1s from a metal's line, less the same in that metal's own oxide, were 92% (0.23 eV) off in r²SCAN, which misses that bar, though the sources themselves scatter by 0.1 to 0.3 eV. The shifts of metal–metal bonds in GaSe and InSe had the right sign and were 33% too small, but are too few for a test. No shift at a vacancy or a hydride was checked.", "series": "XPS shifts: added H atoms in amorphous In–Ga–Zn oxide (In:Ga:Zn = 3:1:1)", "cell": {"name": "cell 5, site 126", "atoms_with_no_defect": "In42 Ga14 Zn14 O98", "side_Å": 13.07, "film's_density_g/cm³": 6.27}, "charge": "+1", "hydrogen_is": "a hydroxyl", "atoms_within_4_Å_of_the_defect_or_described_below,_by_their_numbers_in_this_cell,_xyz_in_Å": "H 168: 0.00 0.00 0.00; O 126: -0.87 0.44 0.18; O 120: 1.32 -0.90 -0.40; Zn 63: 0.80 0.00 -2.10; In 37: -0.01 1.78 1.68; In 36: -2.19 -0.97 -0.88; Ga 50: 0.29 -2.51 -0.49; O 129: -0.52 -1.46 -2.08; O 118: 0.24 1.88 -1.93; O 116: 1.86 2.02 0.64; In 26: 2.77 0.03 0.68; O 134: 0.19 0.01 2.90; In 0: -1.83 2.30 -1.06; O 132: -1.53 -2.79 -0.01; Ga 55: 1.36 2.99 -0.85; O 145: -0.45 3.38 0.17; O 151: -3.49 0.44 0.02; O 162: 1.04 -3.22 1.16; O 130: -2.66 0.86 -2.35; O 135: -2.18 1.73 2.43; O 113: 2.81 0.83 2.63", "atoms": [{"line": "O 1s of atom 126", "is": "a hydroxyl's O", "neighbours_(and_how_many_O_each_metal_has)": "In at 2.18 Å (6 O), In at 2.21 Å (6 O), In at 2.44 Å (6 O); H at 0.994 Å", "from_the_defect_Å": 0.99, "in_the_perfect_film": "In at 2.09 Å (6 O), In at 2.12 Å (6 O), In at 2.15 Å (6 O)", "moved_from_there_Å": 0.29, "initial-state_shift_in_r²SCAN_eV": 0.58, "of_which_the_change_from_the_perfect_film_eV": 1.24, "shift_with_the_hole_eV": {"r²SCAN": 1.15, "LAK": 1.3, "HSE06": 1.15}}, {"line": "In 3d of atom 0", "is": "the most changed metal within 4 Å", "neighbours": "O at 2.11, 2.14, 2.16, 2.21, 2.28 and 2.44 Å; nearest metal Ga at 3.15 Å", "from_the_defect_Å": 3.12, "in_the_perfect_film": "O at 2.15, 2.15, 2.16, 2.18, 2.24 and 2.27 Å; nearest metal Ga at 3.17 Å", "moved_from_there_Å": 0.08, "initial-state_shift_in_r²SCAN_eV": 0.24, "of_which_the_change_from_the_perfect_film_eV": 0.46, "shift_with_the_hole_eV": {"r²SCAN": 0.26, "LAK": 0.3, "HSE06": 0.25}}], "other_atoms_within_4_Å": {"columns": "the atom (and its neighbours), its distance from the defect in Å, its initial-state shift in r²SCAN, and the change in that from the perfect film, in eV", "rows": ["O 120 (InGaZn) 1.65 0.36 0.45", "Zn 63 (4 O) 2.25 -0.13 0.35", "In 37 (6 O) 2.45 0.00 0.10", "In 36 (6 O) 2.56 0.12 0.41", "Ga 50 (5 O) 2.58 0.04 0.21", "O 129 (InGaZn2) 2.59 0.31 0.25", "O 118 (InGaZn2) 2.71 0.36 0.23", "O 116 (In2Ga2) 2.82 0.31 -0.03", "In 26 (5 O) 2.86 0.17 0.10", "O 134 (In2Ga) 2.91 0.15 -0.03", "O 132 (In2Ga) 3.18 -0.11 0.15", "Ga 55 (5 O) 3.40 0.18 0.09", "O 145 (In3Ga) 3.42 -0.13 0.23", "O 151 (In2Ga) 3.52 0.14 0.32", "O 162 (In2Ga) 3.57 -0.01 0.12", "O 130 (In3Ga) 3.65 0.31 0.04", "O 135 (In3Ga) 3.69 0.44 0.08", "O 113 (InGa2) 3.94 -0.26 0.04"]}, "initial-state_shifts_in_r²SCAN_of_the_cell's_97_O_other_than_a_hydroxyl's": {"mean_change_from_the_perfect_film_of_the_12_within_4_Å_eV": 0.16, "greatest_eV": {"here": 0.71, "at_the_same_sites_in_the_perfect_film": 0.72}, "number_over_+0.8_eV": {"here": 0, "at_the_same_sites_in_the_perfect_film": 0}}, "rough_addition_to_the_shifts_beside_the_defect_if_it_were_alone,_with_no_background_or_free_carriers,_as_a_point_charge_in_the_film's_calculated_static_permittivity_eV": 0.18, "mean_seconds_for_one_hole_on_16_vCPUs,_with_the_last_two_starting_from_r²SCAN's_orbitals": {"the start in PBEsol": 228, "r²SCAN": 384, "LAK": 492, "HSE06": 2588}, "run_times": ["r²SCAN ground state, with core levels and field gradients, in VASP, 2 runs (168 to 169 atoms): 698 to 1,169 s each on 16 vCPUs (AMD EPYC, Intel Xeon).", "single points with a core hole in r²SCAN, then LAK, then HSE06, in VASP, 2 runs (169 atoms): 2,470 to 4,919 s each on 16 vCPUs (AMD EPYC, Intel Xeon).", "LAK ground state, with core levels and field gradients, in VASP (169 atoms): 783 s on 16 vCPUs (Intel Xeon).", "HSE06 ground state, with core levels and field gradients, in VASP (169 atoms): 4,529 s on 16 vCPUs (Intel Xeon)."]}